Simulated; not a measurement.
{"formula": "Tl2RuBrCl5", "space_group": "Fmm2", "property": "magnetic ground state among collinear orders", "method": {"name": "r²SCAN+rVV10", "program": "dft", "known_error": "On insulators without a U in our tests, it told rightly whether a magnet has a net moment or is an antiferromagnet in 124 of 135, missed measured ordered moments by 0.4 μB on average, and gave an order to 9 of 22 that really have none. Its competing phases and elements may have used any of our builds. Put on one zero, their energies agreed within 0.13 meV per atom in nine of ten, but about one magnetic run in fifty ended in another state."}, "notes": ["The moments are spins alone, and a site's is that within a sphere whose radius is about 0.4 of its atom's shortest bond. That holds only a third to three quarters of a 4d or 5d ion's spin.", "A label such as Cl3 counts that element's sites, in the structure's order.", "The values with spin–orbit coupling rest on a further run, with no atom moved and the spins started along c. All the others leave it out.", "Without a U, the gap in r²SCAN+rVV10 of a compound with moments on an open d shell can be several times too narrow.", "The magnetic orders were compared without spin–orbit coupling, which is strong on Ru, and can change which is lowest."], "caution": "Some of these results are doubtful; see the notes after them.", "values": {"magnetic_order": "antiferromagnetic", "kind_of_order_is_decided_in_this_method": true, "net_moment_μB_per_formula_unit": 0.0, "site_moments_μB": {"Ru": [1.28, -1.28], "Cl3": [0.09, -0.09]}, "with_spin_orbit": {"sizes_of_spin_moments_μB": {"Ru": 1.27}}, "without_it_on_the_same_k_points": {"sizes_of_spin_moments_μB": {"Ru": 1.28}}, "list_of_orders": [{"order": "spins opposed in half of the Ru–Ru pairs at 6.83 Å and half at 6.91 Å", "energy_meV_per_magnetic_atom": -25}, {"order": "spins opposed in half of the Ru–Ru pairs at 6.83 Å and 3/4 at 6.91 Å", "energy_meV_per_magnetic_atom": -6.1}, {"order": "the ground state's order (spins opposed in all of the Ru–Ru pairs at 6.83 Å and half at 6.91 Å)", "energy_meV_per_magnetic_atom": -5.9}, {"order": "parallel spins", "energy_meV_per_magnetic_atom": 0}]}, "structure": {"cell": {"a": 9.324, "b": 9.959, "c": 10.009}, "sites": [["Tl", "8b", 0.25, 0.25, 0], ["Ru", "4a", 0, 0, 0.2494], ["Br", "4a", 0, 0, 0.4973], ["Cl", "4a", 0, 0, 0.0139], ["Cl", "8c", 0, 0.2358, 0.2498], ["Cl", "8d", 0.2463, 0, 0.2513]], "relaxed_in": "r²SCAN+rVV10", "starting_structure": "a calculated one from the Alexandria database"}, "ground_state": {"method": "r²SCAN+rVV10", "program": "dft", "energy_above_hull_meV_per_atom": 2}, "notes_on_the_results": {"notes": ["By their coarse meshes of k-points, the list's energies can be several meV off.", "The crystal's relaxation began in space group I4mm with 9 atoms in the primitive cell, and didn't keep that symmetry.", "Spins are opposed in all of the Ru–Ru pairs at 6.82 Å and in all at 6.84 Å. The spins form alternating (100) layers, 4.7 Å apart. In the usual tetragonal axes of the undistorted crystal, they are (110) layers. With its spins parallel, the net moment is 2.00 μB per formula unit, which counts the spin outside the spheres too.", "This is the lowest state found from eight collinear starts. The list's distances and energies, per Ru, are from rougher runs with fewer k-points, on the structure to which parallel spins first relaxed. With the two compared states relaxed and with the full k-points, this state lies 14.5 meV per Ru below parallel spins. The order that is lowest in the list ends 5.6 meV per Ru above this one. The list leaves out further states, from +37 up. In the list, the state at 0 is a metal.", "The starting structure's symmetry leaves electrons in a partly filled degenerate level, which this order's lower symmetry splits. Parallel spins weren't found with the same distortion, so the small difference between the two may hold more than a coupling of the spins."]}}